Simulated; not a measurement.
{"formula": "CoGeTe", "space_group": "Pbca", "property": "point defect", "of": {"defect": "Te vacancy"}, "method": {"name": "r²SCAN supercell at one k-point, searched from several starting structures in PBEsol, corrected for its size, and set against HSE06's band edges", "program": "VASP 6.6.1, with our DFT code for the band edges and the permittivity, and pydefect 0.10.1 for the correction", "known_error": "Seven anion vacancies' levels were 0.6 eV from measured ones on average; formation energies were 0.5 eV off for Schottky and Frenkel pairs, nearly all in halides, and a like calculation of neutral oxygen vacancies was 0.8 eV off."}, "notes": ["Charges from +2 to −2 were calculated, in a supercell of 96 atoms whose images lie 12.4 Å apart. There, at one mean-value k-point, away from Γ, VASP relaxed 14 defect structures with PBEsol, and then, with r²SCAN, the best at each charge that the defect held. A relaxation stops, often at its first step in the second functional, once it is predicted to gain under 4 meV more in the first or 8 meV in the second, and that gain is counted. One that runs out of steps may have up to 50 meV left. The size correction (after Kumagai and Oba) uses a static permittivity of 31 to 33 by axis, from our DFT code's perturbation theory with r²SCAN. That functional gives this crystal a direct gap of only 0.34 eV, so the permittivity is a rough one, from a coarse k-mesh that avoids the points of high symmetry."], "caution": "Some of these results are doubtful; see the notes after them.", "structure": {"cell": {"a": 6.168, "b": 6.208, "c": 11.128}, "sites": [["Co", "8c", 0, 0.1105, 0.1108], ["Ge", "8c", 0.1631, 0.2256, 0.9315], ["Te", "8c", 0.1184, 0.0093, 0.6755]], "relaxed_in": "r²SCAN", "starting_structure": "a calculated one from the Materials Project"}, "values": {"host_band_gap_eV": 0.79, "stable_charges": [1, 0], "transition_levels": [{"charges": "+1/0", "above_valence_band_eV": 0.29, "below_conduction_band_eV": 0.51}], "formation_energy_with_fermi_level_at_valence_band_top_eV": {"+2": 2.71, "+1": 2.27, "0": 2.56, "-1": 3.85, "-2": 4.69}, "formation_energy_with_fermi_level_in_mid_gap_eV": 2.56, "growth_for_these_energies": {"favours_the_defect": "most", "chemical_potentials_from_elements_at_0_K_eV": {"Te": -0.21}, "in_equilibrium_with": ["the phases into which the crystal would decompose, in its place", "solid CoGe (structure by analogy)", "solid CoTe₂ from the Materials Project", "solid Co₂Ge₃Te₃ from the Materials Project"]}, "unpaired_electrons": {"+1": 1, "0": 2}, "capture_of_a_carrier": {"charge_before": 1, "captures": "electron", "zero_phonon_line_eV": 0.51, "relaxation_energy_eV": 0.07, "mean_phonon_energy_meV": null, "huang_rhys_factor": null, "classical_barrier_to_nonradiative_capture_eV": null, "emission_peak_if_radiative_eV": 0.44, "emission_width_at_300_K_eV": 0.14}}, "ground_state": {"method": "r²SCAN", "program": "our DFT code", "energy_above_hull_meV_per_atom": 18, "magnetic_order": "none"}, "notes_on_the_results": {"notes": ["Aligned by the mean electrostatic potential, HSE06's valence-band top lies 0.23 eV below r²SCAN's, and its conduction-band bottom 0.33 eV above r²SCAN's, whose gap is 0.23 eV with the supercell's settings. These values leave out spin–orbit coupling, which hardly changes the ground state's gap. Unless it is said below, a deep level stays put while those edges move, so its depth changes by that edge's shift.", "At a charge of 0, with two unpaired electrons and 67% of the atoms' spin on two Co, its 3 nearest Co (at first 2.57 to 2.60 Å away) move about 0.1 Å outwards, and its nearest Ge (at first 2.75 Å away) moves about 0.25 Å outwards. At a charge of +1, with one unpaired electron and 63% of the atoms' spin on two Co, its 3 nearest Co (at first 2.57 to 2.60 Å away) move about 0.1 Å outwards, and its nearest Ge (at first 2.75 Å away) moves about 0.25 Å outwards.", "These energies put the crystal 18 meV per atom above its competing phases of other formulas, which is within the functional's error, so it is taken as level with them, which narrows the chemical potentials' range or fixes them.", "At a charge of +1 the defect can capture an electron from the conduction-band bottom, which frees 0.51 eV. The atoms then move, by 1.1 amu^½ Å in mass-weighted distance, and give 0.07 eV to phonons, so the emission peaks at 0.44 eV. They relax too little within the cell for the phonons' energy to be told from noise, but by a classical estimate the band is 0.14 eV wide at half its height at 300 K. As it came, that energy is 22 meV, for a Huang–Rhys factor of 3.2, which is only for information. The two states' parabolas cross 0.66 eV up, which is the classical barrier to capture without light. Any error in HSE06's gap passes into these energies. With so little relaxation the barrier can't be told from noise either. In our tests in GaN, this method's emission peaks were 0.15 to 0.9 eV too low.", "At a charge of +2, −1 and −2, where it isn't stable, the last carriers may be the band's own, which only so small a cell holds near the defect. Each charge's spin was chosen at a k-point that splits degenerate levels, and in PBEsol unless another came close there, so a higher one may be the true one. HSE06 may make the gap of a non-magnetic compound of Co far too wide, as it does pyrite's by over 1 eV, so levels may lie nearer one edge or both than is given. The edges' error also passes into the formation energies of charged states, and of those with a shallow or localised carrier.", "The remaining notes are on the crystal's structure and ground state.", "The ground state's band edges weren't searched for again with spin–orbit coupling, so its gap with that may be too wide.", "In r²SCAN, a gap as narrow as this crystal's is often half the real one, or less."]}, "run_times": {"this_property": ["Our DFT code, r²SCAN single point (24 atoms, 24 k-points): 14 s on 4 vCPUs (AMD EPYC).", "Our DFT code, HSE06 single point with band energies, 3 runs (24 atoms, 54 k-points): from 6.4 min (bands at 4 k-points) to 9.2 min (bands at 10 k-points) on 32 vCPUs (AMD EPYC), summing to 24 min.", "Our DFT code, HSE06 single point (24 atoms, 54 k-points): 3.9 min on 32 vCPUs (AMD EPYC).", "Our DFT code, r²SCAN single point with band energies (24 atoms, 75 k-points, bands at 4 k-points): 10 s on 16 vCPUs (AMD EPYC).", "Our DFT code, r²SCAN DFPT permittivity and Born charges with their ground state (24 atoms, 18 k-points): 14 min on 16 vCPUs (AMD EPYC).", "Our DFT code, r²SCAN DFPT Γ-point phonons with their ground state (24 atoms, 18 k-points): 1.7 h on 16 vCPUs (AMD EPYC).", "pydefect, finite-size charge corrections, 15 runs: 2 to 4 s each on 4 vCPUs (Intel Xeon), summing to 39 s.", "Its runs, timed or not, include those on the perfect crystal, and any on an element, but not those behind its hull of competing phases."]}}